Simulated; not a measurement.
{"formula": "Fe2VSi", "space_group": "Fm-3m", "property": "phonon-limited electrical resistivity", "method": {"name": "An attempt at harmonic phonons and their coupling to each spin's electrons by linear response in PBEsol, without spin–orbit coupling, and then at the Boltzmann equation with the spins held as they came out, whose result our own script scales to the converged plasma energies", "program": "dft"}, "notes": ["Magnons and disorder of the spins are left out. They add to the resistivity and mix the two spins' currents, the more so the nearer the ordering temperature is, which isn't calculated here.", "These numbers are for spins that are held in order, which can itself make directions differ. If the real crystal orders only below 300 K, or not at all, then at 300 K its current isn't polarised, and any disordered moments may scatter more than the phonons do.", "It's in PBEsol since we don't run r²SCAN's linear response on magnets.", "The remaining notes are on the crystal's structure and ground state.", "r²SCAN can give a metal moments that are too large, or that the real one lacks, and can choose the wrong order."], "caution": "Some of these results are doubtful; see the notes after them.", "structure": {"cell": {"a": 5.629}, "sites": [["Fe", "8c", 0.25, 0.25, 0.25], ["V", "4a", 0, 0, 0], ["Si", "4b", 0.5, 0.5, 0.5]], "relaxed_in": "r²SCAN", "starting_structure": "a calculated one from the Materials Project"}, "values": {"resistivity_300K_microohm_cm": null}, "ground_state": {"method": "r²SCAN", "program": "dft", "energy_above_hull_meV_per_atom": 0, "magnetic_order": "antiferromagnetic"}, "notes_on_the_results": {"notes": ["No value is given. PBEsol loses or turns 53% of its moments, so the response would be of another state than the ground state's. Either state may be the real one.", "Its phonons are all real on one set of meshes, but weren't settled on earlier ones, and no wider mesh has confirmed them. There were 3 runs, in which the phonons' mesh, the k-points and the Fermi surface's mesh stood for supercells of the following widths. At 12, 36 and 87 Å, some phonons came out imaginary between the calculated wavevectors. At 16, 31 and 94 Å, the same happened. At 19, 39 and 96 Å, every phonon was real. No larger mesh was tried, by our limits on a calculation's memory and time. The run's numbers follow all the same. They may be far off.", "The DFT code relaxed the crystal again in PBEsol, starting from the ground state's magnetic order, where its volume is 3.3% smaller. The moments within its atoms' spheres are 53% below the ground state's. Linear response gave its harmonic phonons and their coupling to each spin's electrons, on a mesh that stands for a supercell 19 Å wide.", "With the spins held as they came out, the Boltzmann equation gives a perfect crystal 63.2 μΩ cm from phonons at 300 K, as the inverse of its mean conductivity. It is 55.6 in the plane of a and b, and 86.6 along c. The mean free path, weighted by the current, is 2.38 nm. That is so short that a real crystal's resistivity would begin to saturate.", "Carriers, in PBEsol: those of each spin have a plasma energy of 2.46 eV and 0.34 states per eV per atom, with λ = 0.64 and λ_tr = 0.75. λ_tr counts each collision by how much it turns the current.", "The two spins conduct alike along every direction, so the current isn't polarised.", "By Drude's formula, the resistivity is scaled from the plasma energies on the Fermi surface's mesh to the converged ones. On half as many points along each axis of that mesh, it differs by up to 2%. For any spin that carries much of the current, the full mesh's density of states is within 3% of the converged one. These numbers are from the run at 19, 39 and 96 Å.", "The remaining notes are on the crystal's structure and ground state.", "In its magnetic order, a distortion strains the crystal by up to 2.4%, which is averaged out in the structure that is given."], "on_the_method": {"known_error": "It leaves out magnons and disorder of the spins, and in our tests it gave 0.24 to 0.79 times the measured resistivities of seven magnets that are ordered at 300 K, and Fe's current a polarisation of 21%, against 77% measured in a film (arXiv:2412.20531). Those runs had passed the checks that this one failed."}}, "run_times": {"this_property": ["PBEsol single point, 2 runs (8 atoms, spin-polarised): 5 s (96 k-points) and 18 s (972 k-points) on 4 vCPUs (Intel Xeon).", "PBEsol relaxation (8 atoms, 567 k-points, spin-polarised, 6 steps): 16 s on 4 vCPUs (Intel Xeon 6975P-C).", "PBEsol DFPT electron–phonon coupling with its ground state and Boltzmann resistivity, stopped early after an imaginary phonon, 2 runs (8 atoms, spin-polarised): 35 min (256 k-points, 32-point q-mesh) and 37 min (9×9×9 k-mesh, 3×3×3 q-mesh) on 60 vCPUs.", "PBEsol DFPT electron–phonon coupling with its ground state and Boltzmann resistivity (8 atoms, 512 k-points, 64-point q-mesh, 8,000-point fine k- and q-mesh, spin-polarised): 91 min on 60 vCPUs (Intel Xeon).", "Together these used 163 vCPU-hours."]}}